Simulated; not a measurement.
{"formula": "Hg2ZnS3", "space_group": "Cmc2_1", "property": "Pockels effect", "method": {"name": "r²SCAN perturbation theory for χ⁽²⁾, the Raman tensors, the Born charges and the vibrations at Γ, in a clamped cell at 0 K and at low optical frequency", "program": "The DFT code, with our own scripts for combining those by Veithen, Gonze and Ghosez's formula", "known_error": "The error of these figures isn't known, since our tests against measurement counted no such run."}, "notes": ["The values leave out spin–orbit coupling."], "caution": "Some of these results are doubtful; see the notes after them.", "values": {"largest_r_pm_per_V": null, "largest_n3r_pm_per_V": null, "largest_n3r_over_the_permittivity_along_the_field_pm_per_V": null}, "structure": {"cell": {"a": 12.163, "b": 7.035, "c": 6.626}, "sites": [["Hg", "8b", 0.1621, 0.1712, 0], ["Zn", "4a", 0, 0.3397, 0.4985], ["S", "4a", 0, 0.3579, 0.8524], ["S", "8b", 0.1558, 0.1774, 0.3876]], "relaxed_in": "r²SCAN", "starting_structure": "a calculated one from the Alexandria database"}, "ground_state": {"method": "r²SCAN", "program": "dft", "energy_above_hull_meV_per_atom": 27, "magnetic_order": "none"}, "notes_on_the_results": {"notes": ["This run failed a check, so its figures are only in these notes, as calculated, and aren't given as values. In r²SCAN the least direct gap is only 0.64 eV, under our limit of 0.7 eV, below which a response of third order depends strongly on the gap, and may not be converged.", "The electrons' response keeps r²SCAN's own gap, which is about 0.6 eV on its k-mesh, though a mesh can miss the band edges. The cell is clamped, as above its acoustic resonances, so the part that a piezoelectric strain adds is left out.", "r in pm/V, with its electrons' and its ions' parts in brackets, and x, y and z along a, b and c: r₃₃ = −11.0 (−3.69, −7.30), r₂₃ = +5.55 (+1.99, +3.56), r₄₂ = +4.24 (+2.03, +2.22), r₁₃ = +4.00 (+1.45, +2.55), r₅₁ = +3.79 (+1.47, +2.32), and symmetry gives the rest.", "The largest coefficient for any polarisation of the light and direction of the field is 11.0 pm/V, for light polarised along c and a field along c. The clamped permittivity along that field is 16.4.", "Of that coefficient, taken as positive, the electrons give +3.69 pm/V and the ions +7.30. The ions' largest parts come from the vibrations at 74 cm⁻¹ (+2.93 pm/V, with its kinetic energy 61% on Zn, 21% on Hg and 19% on S), 199 cm⁻¹ (+2.34 pm/V, with 78% on S and 17% on Zn) and 45 cm⁻¹ (+1.41 pm/V, with 82% on Hg and 11% on Zn).", "The electrons' refractive index n at low frequency is 2.776 for light polarised along a, 2.777 along b and 2.753 along c. A field E changes the refractive index n by −n³rE/2.", "The product n³r reaches 229 pm/V, for about the same light and field as r.", "The ratio of n³r to the clamped permittivity along the field reaches 13.9 pm/V, for about the same light and field as r.", "The remaining notes are on the crystal's structure and ground state.", "Without spin–orbit coupling, a narrow gap in r²SCAN of a compound of Sb, Te, Hg or Tl can be too wide as well as too narrow."]}, "run_times": {"this_property": ["r²SCAN DFPT Raman tensors and χ⁽²⁾ with their ground state (12 atoms, 4×4×4 k-mesh, 252-point k-mesh for the density and further k-points of its own for the field's response): 24 min on 16 vCPUs (AMD EPYC).", "r²SCAN DFPT Γ-point phonons, permittivity and Born charges with their ground state (12 atoms, 126 k-points, further k-points of its own for the field's response): 1.8 min on 16 vCPUs (AMD EPYC).", "Together these used 6.9 vCPU-hours."]}}